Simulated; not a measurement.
{"formula": "Ti3SeCl7", "space_group": "P3", "property": "lattice thermal conductivity", "of": {"temperature_K": 600}, "method": {"name": "the phonons' Boltzmann equation with three-phonon, four-phonon and isotope scattering but none by spins, and wave-like tunnelling between branches, on forces from r²SCAN+U+rVV10", "program": "The DFT code, phono3py 4.13 and FourPhonon 1.3, with our own scripts for the force constants", "known_error": "In our test of r²SCAN+rVV10 near 300 K on 14 crystals of layers or chains, and none of molecules, it was typically a factor of 1.4 from the measured value, and mostly too high. None of those was a metal or a magnet, or held hydrogen."}, "notes": ["The crystal is taken as perfectly ordered, and any mixing of its elements on one kind of site, as in a solid solution, would usually lower the conductivity, and greatly if their masses differ widely.", "The conductivity is a mean over directions, for the perfect lattice as it is at 0 K, whether or not that survives to this temperature.", "The force constants were fitted to the forces in 64 randomly displaced supercells, with Born charges found by perturbation theory with PBEsol+U, on the crystal as relaxed in that, with a U of 4 eV on Ti.", "Across weak bonds the value is the least sure: in three layered crystals, other random supercells moved it by 11 to 24%, and the ratio of the best direction to the worst by up to 37%.", "The strongest bonds set the cubic forces' share, which says little of a loosely held atom.", "The carriers' medians are weighted by the heat that each mode carries, and that of the free path needn't be the product of the other two. These medians follow whichever modes still carry the heat, so more scattering can raise them.", "The carriers' speed along a direction is only its part that way, and the figures that name no direction are of the mean.", "Branches are counted from the lowest at each wavevector.", "The phonons' mesh has 891 wavevectors, and a listed mode's share of the heat is that of all its equivalent wavevectors together. The modes nearest Γ also stand for the longer waves that the mesh misses, so their shares, and those of the lowest frequencies, depend on the mesh.", "Tunnelling between branches is in the conductivity, and is left out of the shares of the heat and of the medians.", "An element's sites are numbered in the order in which the structure lists them.", "The heat capacity and the diffusivity too are the vibrations' alone.", "Wavevectors q are in the reciprocal axes of the conventional cell.", "The remaining notes are on the crystal's structure and ground state.", "In our tests on five chlorides and bromides, the gap in r²SCAN with a U was up to 1.5 eV too narrow.", "r²SCAN+U+rVV10 can choose the wrong magnetic order, or give one to a crystal that really has none.", "A U can give moments to a compound with one d electron that really has none, as it does the metal SrVO₃, and VO₂, whose ions really pair.", "With a U, an order of the d orbitals can distort a crystal far more than it really does."], "caution": "Some of these results are doubtful; see the notes after them.", "structure": {"cell": {"a": 7.107, "c": 5.954}, "sites": [["Ti", "3d", 0.1595, 0.3195, 0], ["Se", "1a", 0, 0, 0.2667], ["Cl", "1b", "1/3", "2/3", 0.7569], ["Cl", "3d", 0.0112, 0.5022, 0.2188], ["Cl", "3d", 0.3246, 0.1701, 0.7636]], "relaxed_in": "r²SCAN+U+rVV10 (U = 1.4 eV on Ti)", "starting_structure": "a calculated one, made by putting other elements into a structure from the Materials Project or the Crystallography Open Database and relaxing it with the learned potential PET-OMat"}, "values": {"conductivity_W_per_m_K": 1.5, "conductivity_by_axis_W_per_m_K": {"a": 2.0, "b": 2.0, "c": 0.52}, "isotopically_pure_conductivity_W_per_m_K": 1.5, "conductivity_in_100_nm_grains_W_per_m_K": 1.3, "conductivity_by_axis_within_one_100_nm_grain_W_per_m_K": {"a": 1.8, "b": 1.8, "c": 0.43}, "frequency_below_which_heat_is_carried_in_100_nm_grains_cm-1": {"50%": 46, "90%": 118}, "percent_of_heat_by_the_lowest_three_branches_in_100_nm_grains": 81, "lattice_thermal_diffusivity_mm2_per_s": 0.89, "isochoric_heat_capacity_MJ_per_m3_K": 1.71, "heat_carriers": {"median_free_path_nm": 13, "median_speed_km_per_s": 2.3, "median_lifetime_ps": 5.0, "percent_of_heat_capacity_that_carries_half_the_heat": 1.5}, "heat_carriers_along_the_best_direction": {"median_speed_km_per_s": 1.9, "median_lifetime_ps": 4.9, "percent_of_heat_capacity_that_carries_half_the_heat": 0.99}, "heat_carriers_along_the_worst_direction": {"median_speed_km_per_s": 1.4, "median_lifetime_ps": 7.1, "percent_of_heat_capacity_that_carries_half_the_heat": 0.31}, "frequency_below_which_heat_is_carried_cm-1": {"50%": 43, "90%": 97}, "percent_of_heat_by_frequency_cm-1": {"0 to 50": 62, "50 to 100": 29, "100 to 150": 3, "150 to 200": 1, "200 to 250": 0, "250 to 300": 3, "over 300": 2}, "percent_of_heat_by_branch": {"1": 23, "2": 29, "3": 31, "4": 4, "5": 2, "6": 1, "7 to 33": 9}, "modes_that_carry_the_most_heat": [{"branch": 3, "at": "q = (1/9, 0, 0)", "equivalent_wavevectors": 6, "frequency_cm-1": 26, "speed_km_per_s": 4.3, "lifetime_ps": 13, "percent_of_heat": 4.0}, {"branch": 3, "at": "q = (0, 1/9, 1/11)", "equivalent_wavevectors": 6, "frequency_cm-1": 28, "speed_km_per_s": 4.1, "lifetime_ps": 14, "percent_of_heat": 3.1}, {"branch": 2, "at": "q = (1/9, 0, 0)", "equivalent_wavevectors": 6, "frequency_cm-1": 16, "speed_km_per_s": 2.6, "lifetime_ps": 29, "percent_of_heat": 3.1}, {"branch": 3, "at": "q = (1/9, 0, 1/11)", "equivalent_wavevectors": 6, "frequency_cm-1": 27, "speed_km_per_s": 4.1, "lifetime_ps": 10, "percent_of_heat": 2.3}, {"branch": 2, "at": "q = (1/9, 0, 1/11)", "equivalent_wavevectors": 6, "frequency_cm-1": 17, "speed_km_per_s": 2.4, "lifetime_ps": 23, "percent_of_heat": 1.8}, {"branch": 2, "at": "q = (0, 1/9, 1/11)", "equivalent_wavevectors": 6, "frequency_cm-1": 17, "speed_km_per_s": 2.4, "lifetime_ps": 17, "percent_of_heat": 1.3}, {"branch": 3, "at": "q = (0, 0, 1/11)", "equivalent_wavevectors": 2, "frequency_cm-1": 15, "speed_km_per_s": 2.8, "lifetime_ps": 33, "percent_of_heat": 1.3}, {"branch": 1, "at": "q = (1/9, 0, 1/11)", "equivalent_wavevectors": 6, "frequency_cm-1": 16, "speed_km_per_s": 2.3, "lifetime_ps": 17, "percent_of_heat": 1.2}], "heat_capacity_weighted_anharmonic_linewidth_percent_of_frequency": 4.2, "cubic_forces_at_classical_thermal_displacements_percent_of_harmonic": 27, "four_phonon_percent_of_heat_carrying_phonons_scattering": 13, "tunnelling_percent_of_conductivity": 15}, "ground_state": {"method": "r²SCAN+U+rVV10", "program": "dft", "energy_above_hull_meV_per_atom": 10, "magnetic_order": "ferromagnetic", "kind_of_order_is_decided_in_this_method": false}, "notes_on_the_results": {"notes": ["The forces are those of the ferromagnetic state that was calculated, at 0 K. Its spins or orbitals then have less symmetry than the crystal, so the fit averages the force constants over their domains, and misses the harmonic forces by 0.5%. Heat that the spins carry is left out, and so is their scattering of phonons. That scattering would lower the lattice's part, above all where the spins are disordered. In our test at 300 K, MnF₂, MnO and MnTe, and NiO and Fe₂O₃ with a U, came out at 0.7 to 1.4 times their measured conductivities, but Cr₂O₃ at 3.4 times.", "The conductivity would be 15% higher without four-phonon scattering, and 4% lower in the relaxation-time approximation.", "Our own correction for the longest sound waves, which phono3py's mesh samples poorly, gives 8% of the conductivity.", "The grains' walls are taken to scatter every phonon. The conductivity in grains includes 0.23 W/(m K) of tunnelling, which was calculated again with the walls' scattering added to the modes' widths. The values by axis within one grain include tunnelling.", "Tunnelling isn't calculated again for the mean values without four-phonon scattering and with one isotope of each element, but is held at 0.23 W/(m K).", "By the fitted force constants, the lowest optical mode at Γ is 101 cm⁻¹, with 82% of its kinetic energy on Cl (60% on Cl2 and 22% on Cl3); and the lowest mode of the waves that double the cell, at A, is 24 cm⁻¹, moving the atoms mostly perpendicular to c, with 50% of its kinetic energy on Cl (23% on Cl2 and 20% on Cl3), 32% on Ti and 17% on Se. Under 40 cm⁻¹ the fit can be off by tens of cm⁻¹, and can hide a weak instability. A mode can be low because its atoms are heavy, so these shares needn't show which atom is held most loosely.", "At 600 K its phonons are strongly damped. Heat then also shifts their frequencies, which is left out, and can change the value by a third or more.", "A separate calculation of its harmonic spectrum, by frozen waves, found no imaginary mode at its own wavevectors.", "The remaining notes are on the crystal's structure and ground state.", "The crystal's relaxation began in space group P3m1 with 11 atoms in the primitive cell, and didn't keep that symmetry."]}, "run_times": {"this_property": ["Drawing of randomly displaced supercells: 2 s on 4 vCPUs (AMD EPYC).", "r²SCAN+U+rVV10 single point, 68 runs (spin-polarised): from 37 s (66 atoms, 6 k-points) to 11 min (110 atoms, 6 k-points) on 16 vCPUs, summing to 3.8 h.", "PBEsol+U single point, 4 runs (22 atoms, spin-polarised): from 40 s (12 k-points, light settings) to 73 s (16 k-points) on 4 vCPUs (Intel Xeon), summing to 3.8 min.", "PBEsol+U single point (11 atoms, 150 k-points, spin-polarised): 13 s on 16 vCPUs (AMD EPYC).", "PBEsol+U search for the lowest filling of the orbitals, 2 runs (22 atoms, spin-polarised, light settings): 55 s (4 k-points) and 5.7 min (6 k-points) on 4 vCPUs (Intel Xeon).", "PBEsol+U relaxation, 3 runs (22 atoms, spin-polarised): from 13 s (16 k-points, 2 steps) to 1.9 min (16 k-points, 11 steps) on 16 vCPUs, summing to 2.9 min.", "PBEsol+U single point with band energies, 2 runs (11 atoms, 150 k-points, spin-polarised): 16 s (bands at 103 k-points) and 17 s (bands at 147 k-points) on 16 vCPUs (AMD EPYC).", "PBEsol+U DFPT permittivity and Born charges with their ground state (11 atoms, 64 k-points, 64-point k-mesh for the field's response in a reduced basis, 160-point k-mesh for the sum of the electric susceptibility, spin-polarised): 2.4 min on 16 vCPUs (AMD EPYC).", "phono3py and FourPhonon, phonon Boltzmann transport with three-phonon scattering and randomly sampled four-phonon processes, after a fit of force constants to given forces (11 atoms, 891 three-phonon q-points): 4.1 min on 16 vCPUs (AMD EPYC).", "Together these used 65 vCPU-hours."]}}